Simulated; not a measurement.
{"formula": "ZnS", "space_group": "R3m", "property": "point defect", "of": {"defect": "In on Zn's site", "site": ["Zn", "3a", 0, 0, 0.4001]}, "method": {"name": "r²SCAN supercell at one k-point, searched from several starting structures in PBEsol, corrected for its size, and set against HSE06's band edges", "program": "VASP 6.6.1, with our DFT code for the band edges and the permittivity, and pydefect 0.10.1 for the correction", "known_error": "Twenty donors' levels were 0.15 eV from measured ones on average, but the seven deeper than 0.1 eV were 0.4 off and the worst 1.4; formation energies were 0.5 eV off for Schottky and Frenkel pairs, nearly all in halides, and a like calculation of neutral oxygen vacancies was 0.8 eV off."}, "notes": ["The remaining notes are on the crystal's structure and ground state.", "The gap in r²SCAN is typically 20 to 30% too narrow, by our tests."], "caution": "Some of these results are doubtful; see the notes after them.", "values": {"host_band_gap_eV": 3.42, "stable_charges": null, "transition_levels": [{"charges": "+1/0", "above_valence_band_eV": null, "below_conduction_band_eV": null}, {"charges": "0/-1", "above_valence_band_eV": null, "below_conduction_band_eV": null}], "formation_energy_with_fermi_level_at_valence_band_top_eV": {"+1": -1.49, "0": null, "-1": 4.61}, "formation_energy_with_fermi_level_in_mid_gap_eV": null, "growth_for_these_energies": {"favours_the_defect": "most", "chemical_potentials_from_elements_at_0_K_eV": {"In": 0.0, "Zn": -0.56}, "in_equilibrium_with": ["solid InS from the Materials Project"]}, "unpaired_electrons": {"+1": 0, "0": 1, "-1": 0}}, "structure": {"cell": {"a": 3.807, "c": 46.802}, "sites": [["Zn", "3a", 0, 0, 0], ["Zn", "3a", 0, 0, 0.1334], ["Zn", "3a", 0, 0, 0.2667], ["Zn", "3a", 0, 0, 0.4001], ["Zn", "3a", 0, 0, 0.5335], ["S", "3a", 0, 0, 0.0499], ["S", "3a", 0, 0, 0.1833], ["S", "3a", 0, 0, 0.3166], ["S", "3a", 0, 0, 0.45], ["S", "3a", 0, 0, 0.5834]], "relaxed_in": "r²SCAN", "starting_structure": "a measured one from the Crystallography Open Database"}, "ground_state": {"method": "r²SCAN", "program": "our DFT code", "energy_above_hull_meV_per_atom": 0, "magnetic_order": "none"}, "notes_on_the_results": {"notes": ["Charges from +1 to −1 were calculated, in a supercell of 70 atoms whose images lie 10.1 Å apart. There, at one k-point, VASP relaxed twelve defect structures with PBEsol, and then, with r²SCAN, the best at each charge that the defect held. A relaxation stops, often at its first step in the second functional, once it is predicted to gain under 4 meV more in the first or 8 meV in the second, and that gain is counted. One that runs out of steps may have up to 50 meV left. The size correction (after Kumagai and Oba) uses a static permittivity of 8.3 to 8.7 by axis. Of three sites it is on the one that is lowest at a charge of +1, by 0.00 and 0.01 eV in PBEsol. Its other charges were started only there, and on another site its levels may differ. Of the five sites that Zn has, only three were calculated.", "Aligned by the mean electrostatic potential, HSE06's valence-band top lies 0.46 eV below r²SCAN's, and its conduction-band bottom 0.20 eV above r²SCAN's, whose gap is 2.77 eV with the supercell's settings. Unless it is said below, a deep level stays put while those edges move, so its depth changes by that edge's shift.", "The charges' crossing (+1/−1) lies 3.05 eV above the valence-band top.", "At a charge of +1, it has 4 S at 2.46 Å, where Zn had 4 S at 2.33 Å. At a charge of −1, it has 4 S at 2.70 to 2.97 Å and 1 Zn at 3.20 Å, where Zn had 4 S at 2.33 Å, and lies 0.6 Å off the site, and one S atom has moved 1.1 Å away from the defect's site. At a charge of 0 the defect has the localised electron. 41% of its orbital is on one In, with 49% in all on four S nearby. The In's 4 bonds to S, of 2.46 Å, lengthen by 0.15 Å.", "The following capture's numbers are only for information, and aren't settled, since the energy of one of its two charges isn't. At a charge of 0 the defect can capture a hole from the valence-band top, which frees 2.71 eV. The atoms then move, by 2.3 amu^½ Å in mass-weighted distance, and give 0.67 eV to phonons, so the emission peaks at 2.05 eV. Of that relaxation, 0.10 eV is the correction for the cell's size, mostly for the ions' polarisation beyond it. The motion and its forces are only those within the cell. By the forces that set off that motion, the phonons' mean energy is 34 meV, and so the Huang–Rhys factor is 20. That makes the band 0.35 eV wide at half its height in the cold, and 0.47 eV at 300 K. The two states' parabolas cross 1.6 eV up, which is the classical barrier to capture without light. Any error in HSE06's gap passes into these energies.", "At a charge of 0 the electron is loosely trapped. In our tests such ones came out up to 1.1 eV deeper than in HSE06, so that charge's energy and levels aren't settled. That charge may be the lowest in mid-gap, so the energy there isn't settled.", "These numbers aren't settled, and are only for information. The charges that came out stable are +1, 0 and −1. With the Fermi level at the valence-band top, the formation energy came out at 1.22 eV at a charge of 0. A localised carrier's energy is from an orbital of the distorted cell without it, and moves with its band edge from r²SCAN to HSE06. Counted from the valence-band top, the runs put the level (+1/0) at 2.71 eV and the level (0/−1) at 3.38 eV. In mid-gap the formation energy came out at 0.22 eV.", "With the Fermi level less than 1.49 eV above the valence-band top its energy is below zero, so it would form until it had pushed the Fermi level back.", "Only the nearest neighbours are listed, so longer bonds may be left out. HSE06 often makes so wide a gap too narrow, by a few tenths of an eV or, in the widest, by over 2 eV, so levels may lie further from one edge or both than is given, and one just inside the true gap may be missed. The edges' error also passes into the formation energies of charged states, and of those with a shallow or localised carrier.", "Another form of this crystal is 2 meV per atom lower, so this one may be unstable to a distortion that this supercell can't hold."]}, "run_times": {"this_property": ["Our DFT code, r²SCAN single point (10 atoms, 64 k-points): 6 s on 4 vCPUs (Intel Xeon).", "Our DFT code, HSE06 single point (10 atoms, 64 k-points): 31 s on 16 vCPUs (Intel Xeon).", "Our DFT code, r²SCAN single point with band energies (10 atoms, 121 k-points, bands at 4 k-points): 17 s on 4 vCPUs (Intel Xeon).", "Our DFT code, r²SCAN DFPT Γ-point phonons, permittivity and Born charges with their ground state (10 atoms, 100 k-points, 240-point k-mesh for the field's response in a reduced basis): 8.2 min on 16 vCPUs (Intel Xeon).", "pydefect, finite-size charge corrections, 17 runs: 2 to 4 s each on 4 vCPUs (AMD EPYC), summing to 41 s.", "Its runs, timed or not, include those on the perfect crystal, and any on an element, but not those behind its hull of competing phases."]}}